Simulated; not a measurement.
{"formula": "Nb2Mn3Fe", "space_group": "P6_3/mmc", "property": "relaxed structure and formation energy", "method": {"name": "r²SCAN", "program": "dft", "known_error": "On magnetic metals in our tests, it missed measured formation enthalpies by 0.08 eV per atom and volumes by 2% on average. Its competing phases and elements may have used any of our builds. Put on one zero, their energies agreed within 0.13 meV per atom in nine of ten, but about one magnetic run in fifty ended in another state."}, "notes": ["A learned potential took the relaxation's first steps, and DFT finished it. No distortion of lower symmetry was looked for, except any that an order of spins or orbitals brings, so the crystal may be unstable against one.", "In our tests the cohesive energies of 22 transition metals missed by 0.4 eV per atom on average, and a compound carries its elements' errors in proportion.", "The states at the Fermi level are averaged over about 0.1 eV.", "The formation energy is relative to bcc Nb, antiferromagnetic δ-Mn (lower in r²SCAN than its usual form) and ferromagnetic bcc Fe.", "Our list of phases has no other structure of this formula, so none was compared.", "r²SCAN puts the magnetic metals Cr, Fe and Co too low in energy beside many of their compounds, so one that has been made can seem unstable, most of all where that element is among its competing phases. In our tests, the formation energies of CoSb, Co₂P, Zr₂Co, HfCo₂, FeGe, FeSi and Cr₃Si lay about 0.1 to 0.2 eV per atom above measured ones, but those of Pt's alloys with Cr or Fe (CrPt₃, FePt, FePt₃ and Fe₃Pt) lay about as far below.", "r²SCAN can give a metal moments that are too large, or that the real one lacks, and can choose the wrong order."], "caution": "Some of these results are doubtful; see the notes after them.", "values": {"formation_energy_eV_per_atom": -0.025, "energy_above_hull_meV_per_atom": 34, "cohesive_energy_eV_per_atom": 4.56, "band_gap_eV": 0.0, "states_at_fermi_level_per_eV_per_atom": 0.75, "unenhanced_sommerfeld_coefficient_mJ_per_K2_per_mol_of_atoms": 1.78, "density_g_per_cm3": 8.11, "volume_Å3_per_atom": 13.87, "magnetic_order": "antiferromagnetic", "kind_of_order_is_decided_in_this_method": true, "net_moment_μB_per_formula_unit": 0.0, "dimensions_of_bonding": 3, "is_polar": false, "nearest_neighbours_Å": {"Mn–Mn": 2.41, "Mn–Fe": 2.46, "Nb–Mn": 2.86}, "neighbours": {"Nb": "9 Mn (6 at 2.86 and 3 at 2.87 Å), 3 Fe at 2.88 Å and 4 Nb (1 at 2.94 and 3 at 3.02 Å)", "Mn": "4 Mn (2 at 2.41 and 2 at 2.50 Å), 2 Fe at 2.46 Å and 6 Nb (4 at 2.86 and 2 at 2.87 Å) [icosahedron]", "Fe": "6 Mn at 2.46 Å and 6 Nb at 2.88 Å [icosahedron]"}, "shortest_distances_of_other_pairs_Å": {"Fe–Fe": 3.98}, "lowest_mixture_of_other_formulas": [{"formula": "NbMn2", "space_group": "P6_3/mmc", "share_of_atoms": 0.688, "formation_energy_eV_per_atom": -0.055, "structure_is_from": "the Materials Project"}, {"formula": "NbMnFe4", "space_group": "F-43m", "share_of_atoms": 0.25, "formation_energy_eV_per_atom": -0.086, "structure_is_from": "Alexandria"}, {"formula": "Nb", "share_of_atoms": 0.062}], "energy_above_that_mixture_meV_per_atom": 34}, "structure": {"cell": {"a": 4.912, "c": 7.965}, "sites": [["Nb", "4f", "1/3", "2/3", 0.0657], ["Mn", "6h", 0.8304, 0.6608, 0.25], ["Fe", "2a", 0, 0, 0]], "relaxed_in": "r²SCAN", "before_relaxation": {"source": "a calculated one from the Open Quantum Materials Database", "space_group": "P6_3/mmc", "cell": {"a": 4.745, "c": 7.95}, "sites": [["Nb", "4f", "1/3", "2/3", 0.0651], ["Mn", "6h", 0.8284, 0.6568, 0.25], ["Fe", "2a", 0, 0, 0]]}}, "notes_on_the_results": {"notes": ["The hull is built from a list of measured and predicted phases of these elements, in the same method. Most of those were relaxed by a learned potential and then loosely by DFT, which in a few left the potential's cell as it was. Where a further search of such a phase's structure and magnetic order ended lower and lowers the hull, that result counts.", "The relaxed crystal is itself among the listed phases, one from OQMD.", "A non-collinear magnetic order, of which none was calculated, is likely to be lower.", "In its magnetic order, a distortion strains the crystal by up to 1.3% and shifts atoms by up to 0.04 Å, which is averaged out in the structure that is given."]}, "run_times": {"relaxation_and_ground_state": ["The learned potential PET-OMat, first guess at the structure, which DFT may not use (12 atoms): 9 s on 4 vCPUs (AMD EPYC).", "r²SCAN single point, 3 runs (12 atoms, spin-polarised): from 21 s (75 k-points) to 40 s (320 k-points, light settings) on 4 vCPUs (AMD EPYC), summing to 1.7 min.", "r²SCAN relaxation, 5 runs (spin-polarised): from 20 s (12 atoms, 320 k-points, 8 steps) to 58 s (24 atoms, 128 k-points, 6 steps) on 16 vCPUs (AMD EPYC), summing to 3.6 min.", "r²SCAN single point, 7 runs (12 atoms, 320 k-points, light settings): from 12 s to 40 s (spin-polarised) on 4 vCPUs (AMD EPYC), summing to 2.9 min.", "r²SCAN single point, 27 runs (spin-polarised): from 11 s (12 atoms, 320 k-points, light settings) to 58 s (24 atoms, 280 k-points) on 16 vCPUs (AMD EPYC), summing to 11 min.", "r²SCAN single point with band energies (24 atoms, 280 k-points, bands at 150 k-points, spin-polarised): 78 s on 16 vCPUs (AMD EPYC).", "Together these used 4.4 vCPU-hours."]}}